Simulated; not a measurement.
{"material": "amorphous Ti₈₉Ta₁₁ oxide", "nominal_atomic_percent": {"O": 67.27, "Ta": 3.6, "Ti": 29.13}, "how_its_cells_were_made": "The learned potential PET-MAD-S 1.6 cooled 6 melts of about 100 atoms (starting temperature 2800 to 3400 K) at 62 to 74 K/ps, with its pressure corrected to DFT's, to 45% of their starting temperature, and then to 300 K in a few ps. VASP, in r²SCAN+rVV10 without spin, then relaxed each glass's atoms and volume at 0 K. Springs kept the hot anions from pairing. So fast a quench leaves more disorder than a real glass has, and the composition may really crystallise or unmix.", "cell": "Number 5 of 6. One cell's values scatter about the glass's.", "atoms_in_the_cell": {"O": 68, "Ta": 4, "Ti": 29}, "structure": {"method": "A learned potential's quench, last relaxed in r²SCAN+rVV10 by our DFT code.", "cubic_cell_side_angstrom": 10.424, "positions_angstrom": {"O": [[6.63, 0.49, 2.08], [9.25, 2.97, 1.03], [3.2, 6.22, 7.53], [4.89, 6.8, 10.06], [2.91, 8.79, 8.42], [4.89, 4.36, 9.05], [5.23, 8.01, 7.18], [5.7, 5.03, 3.56], [8.61, 3.75, 5.3], [6.36, 8.27, 4.49], [9.5, 3.39, 7.78], [9.42, 9.09, 7.94], [9.85, 1.42, 9.24], [3.3, 3.54, 0.83], [10.03, 1.61, 3.38], [1.41, 10.24, 4.46], [1.05, 4.89, 1.41], [3.1, 8.54, 5.03], [7.33, 4.1, 9.17], [1.43, 2.07, 1.66], [4.66, 2.41, 2.58], [0.17, 6.93, 8.65], [7.88, 7.79, 6.31], [9.31, 4.83, 2.87], [3.35, 4.53, 3.98], [6.93, 0.0, 7.3], [9.81, 7.17, 0.87], [5.26, 0.2, 4.23], [9.49, 9.55, 4.83], [1.64, 3.28, 7.89], [7.38, 6.27, 1.15], [7.89, 8.68, 2.62], [9.1, 5.66, 6.93], [3.77, 6.07, 1.96], [4.41, 6.46, 5.32], [3.53, 3.95, 6.43], [3.0, 0.34, 2.54], [7.85, 6.14, 4.21], [7.4, 1.57, 9.52], [1.45, 0.27, 7.8], [8.01, 9.66, 10.19], [0.1, 9.56, 2.18], [0.56, 2.16, 5.75], [5.53, 2.7, 5.05], [9.86, 4.75, 9.72], [1.24, 8.11, 6.6], [0.87, 4.97, 6.1], [9.96, 7.14, 4.68], [5.22, 1.74, 0.15], [0.32, 9.32, 10.06], [2.9, 0.84, 10.02], [7.38, 3.12, 2.82], [7.47, 6.81, 8.92], [1.7, 7.04, 3.69], [4.11, 0.05, 6.42], [5.89, 4.42, 1.12], [6.33, 5.19, 6.4], [4.68, 1.8, 7.89], [2.21, 7.51, 0.47], [1.85, 5.2, 9.3], [9.27, 0.97, 6.89], [2.9, 1.88, 4.8], [7.49, 1.12, 4.86], [5.17, 9.98, 9.2], [5.51, 9.01, 1.03], [6.81, 2.58, 7.22], [4.29, 8.23, 2.83], [0.79, 3.99, 3.95]], "Ta": [[6.37, 5.68, 10.05], [9.81, 5.18, 4.79], [5.82, 1.06, 6.25], [7.37, 5.03, 2.63]], "Ti": [[8.94, 3.03, 9.72], [4.27, 4.23, 2.15], [5.84, 2.66, 9.08], [8.83, 7.3, 7.87], [0.48, 1.82, 7.61], [0.95, 8.94, 8.45], [3.32, 0.14, 4.57], [6.28, 1.84, 3.35], [3.43, 6.79, 3.74], [4.86, 4.45, 5.22], [0.22, 3.48, 2.15], [3.42, 7.83, 6.83], [3.63, 0.16, 8.5], [6.16, 7.1, 5.99], [9.33, 0.98, 5.0], [8.47, 0.23, 8.42], [3.21, 4.57, 8.23], [6.02, 9.24, 2.86], [6.29, 0.07, 0.15], [9.42, 8.88, 0.9], [3.94, 7.65, 0.96], [1.02, 0.55, 2.73], [3.35, 1.71, 1.15], [8.32, 8.11, 4.36], [0.85, 6.21, 0.2], [7.84, 4.05, 6.91], [0.29, 4.91, 8.07], [1.94, 3.39, 5.34], [1.02, 8.41, 4.86]]}}, "density": {"method": "The volume that VASP's r²SCAN+rVV10 gave after the learned potential's quench.", "known_error": "It was 4% from the measured density (root mean square) in 45 oxide glasses and dense films.", "g_per_cm3": 4.69}, "thermal_conductivity": {"method": "Calculated by the harmonic theory of Allen and Feldman, in r²SCAN+rVV10 without spin, by our plane-wave PAW DFT code. That relaxed the cell's atoms again at its volume, to 0.003 eV/Å, and found its force constants by perturbation theory, at 500 eV and Γ. They were interpolated to 4×4×4 wavevectors, with the long-ranged forces of the Born charges. A mode's diffusivity sums its couplings to the others by the heat flux, and we gave that sum's delta function a Gaussian's standard deviation of 1.2 meV, which is four spacings of the lower half of the modes. The modes have Bose–Einstein statistics, and the structure is frozen at every temperature. Anharmonicity, the long free paths of sound waves, any electrons' heat and a film's interfaces are left out.", "known_error": "It usually reads low, and it failed its check on films. For about 55 bulk oxide glasses at room temperature, it gave a median 0.8 of the measured value, and 0.65 to 1.1 for eight in ten. About a quarter of those were measured as diffusivities, which we multiplied by our own heat capacities. For 19 oxide and nitride films the median was 0.8 too, but that range was 0.5 to 1.6, and it predicted the changes between one laboratory's films no better than assuming none. In–Zn and In–Ga–Zn oxides read 0.45 to 0.75, and no oxide of Hf or Zr could be checked. Other temperatures are nearly unchecked, and the cold values can be much lower still, as Si₃N₄'s was at 100 K.", "at_300_k_w_per_m_k": 1.12, "along_x_y_and_z_at_300_k_w_per_m_k": [1.18, 1.11, 1.07], "by_temperature_w_per_m_k": {"100 K": 0.472, "150 K": 0.715, "200 K": 0.896, "250 K": 1.03, "300 K": 1.12, "400 K": 1.24, "500 K": 1.31, "600 K": 1.35}}, "dielectric_response": {"method": "Perturbation theory in r²SCAN+rVV10 by our DFT code, on a shifted 2×2×2 mesh, with the ions' part from the harmonic modes at Γ. One soft mode can dominate that part in a cell.", "known_error": "These weren't themselves checked against measurements. In 356 oxide cells both constants were a median 2% above those of a method in VASP, whose static constant erred by about 25% against measured oxides. That one was 1.6 to 1.8 times too high for five of nine films with much La or Zr, and only 0.4 to 0.6 of the four highest measured constants, those of Nb₂O₅, SrTa₂O₆, LaLuO₃ and a bismuth borate.", "electronic_dielectric_constant": 5.65, "static_dielectric_constant": 31.5, "mean_born_charges_e": {"O": -2.65, "Ta": 6.24, "Ti": 5.34}}, "run_times": ["r²SCAN+rVV10 relaxation, perturbation theory with a field and Allen–Feldman sums in our DFT code (101 atoms): 496 s on 16 vCPUs (AMD EPYC)."]}